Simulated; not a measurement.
{"formula": "LiSnAsF6", "space_group": "P3", "property": "Mössbauer parameters", "of": {"nucleus": "119Sn"}, "method": {"name": "r²SCAN+rVV10", "program": "dft", "known_error": "In our tests its isomer shifts missed 27 measured ones by 0.12 mm/s on average, and its splittings were typically a quarter off, and too large for tin(II)."}, "notes": ["The parameters are for atoms at rest. Velocities are for the γ ray of 23.87 keV. The splitting has the sign of eQVzz, for the excited level's tabulated quadrupole moment Q of −132 mb (Stone, IAEA, INDC(NDS)-0833, 2021).", "The isomer shift is against CaSnO₃ or SnO₂, from the density at the nucleus by a straight line that is fitted to the measured shifts of 27 sites. How well it ranks similar crystals hasn't been tested.", "Spin–orbit coupling is left out, which can move the gradients at and beside Sn. In our tests it moved some heavy elements' by next to nothing, and Bi's in Bi₂Se₃ by over half.", "The remaining notes are on the crystal's structure and ground state.", "The gap of a halide in r²SCAN+rVV10 is typically 25 to 35% too narrow, by our tests."], "values": {"sites": {"Sn": {"isomer_shift_mm_per_s": 3.47, "quadrupole_splitting_mm_per_s": 2.04, "Vzz_1e21_V_per_m2": -24.6, "asymmetry": 0, "Vzz_axis": "along c"}}}, "structure": {"cell": {"a": 5.619, "c": 4.859}, "sites": [["Li", "1a", 0, 0, 0], ["Sn", "1b", "1/3", "2/3", 0.4229], ["As", "1c", "2/3", "1/3", 0.9331], ["F", "3d", 0.0968, 0.7514, 0.1548], ["F", "3d", 0.3716, 0.1482, 0.7232]], "relaxed_in": "r²SCAN+rVV10", "starting_structure": "a calculated one from the Alexandria database"}, "ground_state": {"method": "r²SCAN+rVV10", "program": "dft", "energy_above_hull_meV_per_atom": 106, "magnetic_order": "none"}, "notes_on_the_results": {"notes": ["By Löwdin's projections, Sn's valence shell holds 1.78 s and 1.09 p electrons, of which the p orbital along the axis of Vzz holds 0.52 electrons, and the two across it 0.28 each on average. These counts move charge from anions to cations, so they compare only between sites with like neighbours, and to about 0.03 electron. In our tests such counts followed large changes of a gradient, but not always those of about 10%. In a few test crystals an s electron was worth about +3.6 mm/s of shift, and a p electron −0.4."]}, "run_times": {"this_property": ["r²SCAN+rVV10 single point with electric field gradients (9 atoms, 324 k-points): 22 s on 4 vCPUs (Intel Xeon).", "r²SCAN+rVV10 single point (9 atoms, 324 k-points): 32 s on 4 vCPUs (Intel Xeon).", "Together these used 3.6 vCPU-minutes."]}}